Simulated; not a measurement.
{"formula": "La3PtGa5O14", "space_group": "P321", "property": "quasiparticle band gap", "method": {"name": "G₀W₀ from r²SCAN, without phonons or spin–orbit coupling, but for the values that name the coupling", "program": "dft", "known_error": "In our tests on nine compounds of Fe, Co, Ni, Ru or Pt without moments, whose gaps are under 3 eV, G₀W₀ from r²SCAN missed the measured gap by 0.25 eV on average, and was usually too wide."}, "notes": ["For the gap with spin–orbit coupling, each band edge is moved as the coupling moves it in r²SCAN.", "Excitons absorb light below this gap: by some tens of meV in a covalent semiconductor, by up to several tenths of an eV in an oxide, and by 1 to 4 eV where molecular ions or separate groups, such as NO₂⁻ or VO₄³⁻, hold them.", "The DFT code gives the quasiparticle levels, and our own scripts extrapolate them in plane waves and k-points and interpolate them onto a denser mesh of k-points.", "Coordinates of k are in the reciprocal axes of the conventional cell."], "values": {"band_gap_eV": 4.71, "gap_type": "indirect, but nearly direct", "valence_top_at": "H", "conduction_bottom_at": "near k = (0.29, 0.35, 0.28)", "least_direct_gap_eV": 4.78, "least_direct_gap_at": "near k = (0.32, 0.34, 0.44)", "numerical_error_eV": 0.09, "quasiparticle_weight_at_valence_top": 0.77, "quasiparticle_weight_at_conduction_bottom": 0.79, "gap_between_the_same_states_in_r²SCAN_eV": 2.81, "gap_between_the_same_states_with_bare_exchange_eV": 12.8, "band_gap_with_spin_orbit_eV": 4.62, "valence_top_with_spin_orbit_at": "Γ", "least_direct_gap_with_spin_orbit_eV": 4.69}, "structure": {"cell": {"a": 8.234, "c": 5.187}, "sites": [["La", "3e", 0.422, 0, 0], ["Pt", "1a", 0, 0, 0], ["Ga", "2d", "1/3", "2/3", 0.4696], ["Ga", "3f", 0.7567, 0, 0.5], ["O", "2d", "1/3", "2/3", 0.8179], ["O", "6g", 0.0833, 0.2217, 0.7605], ["O", "6g", 0.1472, 0.6893, 0.3044]], "relaxed_in": "r²SCAN", "starting_structure": "a guess, made by putting other elements into another crystal's structure, and relaxing or resizing it with learned potentials"}, "ground_state": {"method": "r²SCAN", "program": "dft", "energy_above_hull_meV_per_atom": 0, "band_gap_eV": 2.81, "band_gap_with_spin_orbit_eV": 2.68, "magnetic_order": "none"}, "notes_on_the_results": {"notes": ["At their nearest, the two edges' k-points lie 0.26 Å⁻¹ apart.", "On 18 k-points, with the screening and the empty bands cut off at 100 eV, G₀W₀'s gap is an unconverged 4.57 eV. Extrapolating the mesh, from 9 and 18 points, changes that by 0.00 eV. Extrapolating the basis, by runs with harder PAW files and cutoffs of up to 260 eV on a coarser mesh, and by a remainder that is fitted to higher cutoffs in small cells, changes it by +0.14 eV. An edge lies between the mesh's points, where the correction is interpolated. The numerical error is about ±0.09 eV, mostly from the basis."]}, "run_times": {"this_property": ["G₀W₀@r²SCAN quasiparticle energies with their ground state, 4 runs (23 atoms): from 18 s (2 k-points, 791 bands, 100 eV screening cutoff) to 2.0 min (2 k-points, 1,586 bands, 165 eV screening cutoff) on 4 vCPUs (Intel Xeon), summing to 4.4 min.", "G₀W₀@r²SCAN quasiparticle energies with their ground state, 2 runs (23 atoms): 29 s (18 k-points, 791 bands, 100 eV screening cutoff) and 1.7 min (2 k-points, 3,019 bands, 260 eV screening cutoff) on 16 vCPUs.", "r²SCAN single point with band energies, 2 runs (23 atoms, 36 k-points): 26 s (bands at 3 k-points) and 28 s (bands at 5 k-points) on 4 vCPUs (Intel Xeon).", "r²SCAN+SOC single point with band energies (23 atoms, 36 k-points, with a search for the band edges over many further k-points): 25 s on 16 vCPUs (AMD EPYC).", "Together these used 63 vCPU-minutes."]}}